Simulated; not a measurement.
{"formula": "SiB3", "space_group": "Imma", "property": "band gap's change with temperature", "method": {"name": "the non-adiabatic theory of Allen, Heine and Cardona, with r²SCAN's electrons and harmonic phonons from displaced atoms in a supercell, and a learned potential's thermal expansion", "program": "VASP 6.6.1, with our DFT code for the Born charges, the electronic permittivity and the expansion's effect on the gap; UPET 0.3.1 for the learned potentials; phonopy 4.13.0 to test the phonons; and our own scripts for the force constants, the longest polar waves, Fröhlich's estimate and the expansion", "known_error": "In our tests on tetrahedral group IV, III–V and II–VI semiconductors, 12 slopes near 300 K were typically 12% off measurement, mostly too gentle, and 15 zero-point shifts 40% off (most against the values in Miglio et al., arXiv:2011.12765), mostly too large in size, but other crystals may err far more: in LiH the method missed nearly all of the gap's measured fall from 0 to 300 K."}, "notes": ["Each shift, and each change of the cell, is from the static crystal, whose atoms are at rest. A band edge's shift is positive upward in energy. The edges' wave vectors are the ground state's, and a real or warm crystal may order its valleys otherwise. Excitons, spin–orbit coupling and the phonons' anharmonicity are left out.", "The thermal expansion is by the quasi-harmonic approximation to first order, in the learned potential PET-OMAD, on a structure that the potential relaxed and DFT didn't. Its strains are put on the cell that is given, and DFT gives their effect on the gap.", "Such potentials' expansions are typically 10 to 20% off measurement, and sometimes far more, and they often err on which axis expands more.", "The phonons were calculated in one supercell, of 128 atoms and with one wave vector for its electrons, and interpolated to a mesh of 12×12×12, with a correction for longer polar waves.", "Fröhlich's binding, αħω, is what the field of the polar phonons alone would give a carrier at its band edge, and is only for comparison. Its mass is the square of the mean of √m over directions and over the edge's bands, a polar phonon's energy from the edge.", "A band edge's k is in the reciprocal vectors of the cell that is given.", "The gap at 300 K is the ground state's gap plus the shift, so it has that gap's error.", "The remaining notes are on the crystal's structure and ground state.", "The gap in r²SCAN is typically 20 to 30% too narrow, by our tests."], "caution": "Some of these results are doubtful; see the notes after them.", "structure": {"cell": {"a": 8.363, "b": 12.555, "c": 6.205}, "sites": [["Si", "8h", 0, 0.1545, 0.0025], ["Si", "8i", 0.2315, 0.25, 0.5637], ["B", "8h", 0, 0.0691, 0.7286], ["B", "8h", 0, 0.0744, 0.2764], ["B", "16j", 0.1107, 0.1126, 0.5027], ["B", "16j", 0.1749, 0.0016, 0.3447]], "relaxed_in": "r²SCAN", "starting_structure": "a calculated one from the Materials Project"}, "values": {"slope_at_300_K_meV_per_K": -0.19, "zero_point_shift_meV": -158, "shift_at_300_K_meV": -184, "change_from_0_to_300_K_meV": -26, "band_gap_at_300_K_in_r²SCAN_eV": 1.36, "by_vibrations_at_a_fixed_lattice": {"slope_at_300_K_meV_per_K": -0.24, "zero_point_shift_meV": -190, "shift_at_300_K_meV": -222}, "by_thermal_expansion": {"slope_at_300_K_meV_per_K": 0.05, "zero_point_shift_meV": 32, "shift_at_300_K_meV": 39}, "valence_edge_at_a_fixed_lattice": {"at": "Γ", "slope_at_300_K_meV_per_K": 0.16, "zero_point_shift_meV": 154, "shift_at_300_K_meV": 173}, "conduction_edge_at_a_fixed_lattice": {"at": "a point near k = (0, 0.44, 0)", "slope_at_300_K_meV_per_K": -0.08, "zero_point_shift_meV": -36, "shift_at_300_K_meV": -49}, "frohlich_coupling": {"hole": 0.18, "electron": 0.16}, "frohlich_binding_meV": {"hole": 8, "electron": 7}, "frohlich_mass_m_e": {"hole": 0.83, "electron": 0.53}, "mean_electronic_permittivity": 10.3, "mean_static_permittivity": 11.9, "mean_polar_phonon_meV": 43, "mean_phonon_meV": 76, "rms_displacement_along_one_axis_pm": {"B": {"0 K": 5.1, "300 K": 6.1}, "Si": {"0 K": 4.6, "300 K": 6.4}}, "volume_change_in_a_learned_potential_percent": {"0 K": 1.16, "300 K": 1.33}, "axes_change_at_300_K_in_a_learned_potential_percent": {"a": 0.65, "b": 0.43, "c": 0.25}}, "measured": ["Measured: band gap 2.0 eV (diffuse reflectance)."], "ground_state": {"method": "r²SCAN", "program": "our DFT code", "energy_above_hull_meV_per_atom": 0, "band_gap_eV": 1.54, "magnetic_order": "none"}, "notes_on_the_results": {"notes": ["A second learned potential, PET-MAD, gives its own expansion, likewise of a structure that it relaxed, which moves the gap by +18 meV at 0 K and +19 meV at 300 K, with a slope of +0.013 meV/K.", "Halving that mesh moves the shifts at 0 and 300 K by 2 and 0 meV, and the slope by 0.01 meV/K.", "The conduction edge's shift was taken 0.06 Å⁻¹ from it, at the nearest point that the sums' meshes hold, which makes it less sure.", "In VASP's runs for the vibrations, the gap between the wave vectors of the ground state's edges is 1.53 eV before any shift."]}, "run_times": {"this_property": ["Our DFT code, r²SCAN single point (32 atoms, 72 k-points): 10 s on 4 vCPUs (AMD EPYC).", "Our DFT code, r²SCAN single point, 7 runs (32 atoms, 135 k-points): 4 to 8 s each on 16 vCPUs (AMD EPYC), summing to 43 s.", "Our DFT code, r²SCAN DFPT permittivity and Born charges with their ground state (32 atoms, 72 k-points, further k-points of its own for the field's response): 34 s on 16 vCPUs (AMD EPYC).", "The learned potential PET-OMAD, relaxation, and quasi-harmonic phonons in supercells (32-atom unit cell): 5.1 min on 16 vCPUs (AMD EPYC).", "Our DFT code, r²SCAN single point with band energies, 7 runs (32 atoms, 32 k-points, bands at 39 k-points): 6 to 8 s each on 16 vCPUs (AMD EPYC), summing to 50 s.", "Our DFT code, r²SCAN single point with band energies (32 atoms, 32 k-points, bands at 1 k-point): 9 s on 4 vCPUs (AMD EPYC).", "The learned potential PET-MAD, relaxation, and quasi-harmonic phonons in supercells (32-atom unit cell): 8.4 min on 16 vCPUs (AMD EPYC)."]}}